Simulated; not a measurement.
{"formula": "Y6C3S2", "space_group": "C2/m", "property": "surface energy and work function", "of": {"face": "(1 0 -1)", "termination": "3 Y, with C3S2 at 0.15 Å beneath it as cut"}, "method": {"name": "r²SCAN on a slab", "program": "dft", "known_error": "In our r²SCAN tests on four faces of Fe and Ni, work functions were 0.25 to 1.0 eV too low, and Fe's mean surface energy matched measurement; other magnets' are untested."}, "notes": ["The slab was started in the crystal's magnetic order, and no other was tried at the face.", "The surface stress is rough: in our test on one face of a metal, it went from 0.8 to 1.9 N/m with the mesh and the thickness.", "The cut breaks 16.6 Y–Y (3.39 to 3.66 Å), 7.1 Y–C (2.46 to 2.53 Å) and 4.7 Y–S (2.80 Å) bonds per nm², for the two new faces together.", "The slab is bare and stoichiometric. A learned potential (PET-OMat) chose its cut and starting positions, from which r²SCAN relaxed it. A reconstruction may have been missed, and no other thickness was tried."], "caution": "The crystal's structure or ground state is in some doubt; see the notes after the results.", "values": {"surface_energy_J_per_m2": 0.92, "work_function_eV": 2.63, "tensile_surface_stress_averaged_over_directions_N_per_m": 1.5, "outer_atoms_move_out_from_slab_middle_A": {"Y": {"least": -0.25, "greatest": -0.1}}}, "structure": {"cell": {"a": 6.389, "b": 11.059, "c": 6.7, "beta": 108.68}, "sites": [["Y", "4i", 0.2584, 0, 0.7946], ["Y", "8j", 0.2338, 0.1697, 0.2103], ["C", "2a", 0, 0, 0], ["C", "4g", 0, 0.3317, 0], ["S", "4h", 0, 0.1659, 0.5]], "relaxed_in": "r²SCAN", "starting_structure": "a calculated one from the Alexandria database", "slab": {"atoms": 44, "thickness_A": 10.6, "surface_cell": {"a": 7.63, "b": 11.06, "gamma": 90.0}}}, "ground_state": {"method": "r²SCAN", "program": "dft", "energy_above_hull_meV_per_atom": 0, "magnetic_order": "ferromagnetic", "kind_of_order_is_decided_in_this_method": false}, "notes_on_the_results": {"notes": ["The remaining notes are on the crystal's structure and ground state.", "The magnetic order is undecided, since no order with opposed spins was tried. DFT often gives a metal weak moments that the real one lacks, so this one's may not be real."]}, "run_times": {"this_property": ["The learned potential PET-OMat, first guess at the structure, which DFT may not use (11 atoms): 9 s on 4 vCPUs (AMD EPYC).", "The learned potential PET-OMat, screening and relaxations of candidate slabs, 3 runs (at most 96 atoms): from 31 s (1 face) to 4.5 min (17 faces) on 16 vCPUs (AMD EPYC), summing to 6.3 min.", "r²SCAN relaxation in a fixed cell, 4 runs (spin-polarised, cell with vacuum): from 45 s (22 atoms, 36 k-points, 4 steps) to 2.5 min (44 atoms, 20 k-points, 5 steps) on 16 vCPUs (AMD EPYC), summing to 5.9 min.", "r²SCAN single point, 8 runs: from 16 s (11 atoms, 891 k-points) to 3.2 min (44 atoms, 42 k-points, spin-polarised, cell with vacuum) on 16 vCPUs (AMD EPYC), summing to 9.6 min.", "Together these used 5.8 vCPU-hours.", "These runs were for 4 cuts of its faces together."]}}